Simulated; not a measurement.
{"formula": "BaAu2GeTe2S2", "space_group": "C2", "property": "band gap", "method": {"name": "HSE06, without phonons or spin–orbit coupling, but for the values that name the coupling", "program": "dft", "known_error": "In our tests on 150 semiconductors to which it gave 1 to 4 eV, HSE06 missed the measured gap by 0.3 eV on average, and was up to about 1 eV too narrow in ionic ones."}, "notes": ["The change that spin–orbit coupling makes to the gap is from HSE06 made self-consistent with it.", "In our tests on 16 gaps under 4 eV, HSE06 with the coupling was 0.2 eV narrower than measured on average, and it can be 1 eV narrower in an ionic crystal.", "Coordinates of k are in the reciprocal axes of the conventional cell."], "structure": {"cell": {"a": 10.332, "b": 8.424, "c": 6.775, "beta": 127.82}, "sites": [["Ba", "2a", 0, 0, 0], ["Au", "2b", 0, 0.3296, 0.5], ["Au", "2b", 0, 0.6792, 0.5], ["Ge", "2a", 0, 0.4719, 0], ["Te", "4c", 0.1936, 0.6567, 0.3802], ["S", "4c", 0.1536, 0.3227, 0.9394]], "relaxed_in": "r²SCAN+rVV10", "starting_structure": "a calculated one from the Open Quantum Materials Database"}, "values": {"band_gap_eV": 1.29, "gap_type": "direct", "valence_top_at": "zone-boundary point k = (0, 1, 0)", "conduction_bottom_at": "zone-boundary point k = (0, 1, 0)", "least_direct_gap_eV": 1.29, "band_gap_with_spin_orbit_eV": 1.23, "gap_type_with_spin_orbit": "indirect", "least_direct_gap_with_spin_orbit_eV": 1.26}, "ground_state": {"method": "r²SCAN+rVV10", "program": "dft", "energy_above_hull_meV_per_atom": 119, "band_gap_eV": 0.91, "band_gap_with_spin_orbit_eV": 0.83, "magnetic_order": "none"}, "run_times": {"this_property": ["HSE06 single point with band energies (8 atoms, 4×4×4 k-mesh, bands at 2 k-points): 29 s on 16 vCPUs (AMD EPYC).", "HSE06 single point with band energies (8 atoms, 18 k-points, bands at 3 k-points): 17 s on 16 vCPUs (Intel Xeon).", "HSE06+SOC single point with band energies (8 atoms, 18 k-points, bands at 3 k-points): 3.3 min on 16 vCPUs (Intel Xeon).", "Together these used 65 vCPU-minutes."]}}